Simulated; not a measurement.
{"formula": "BaCuTeF", "space_group": "P4/nmm", "property": "relaxed structure and ground state", "method": {"name": "PBEsol", "program": "dft", "in_general": "The crystal is relaxed with density functional theory in a plane-wave PAW code, using PBEsol, a GGA functional, with spin. DFT starts from a learned potential's guess (PET-MAD or PET-OMat) where that lies near the starting structure, and from the starting structure too where the guess goes far. A few collinear magnetic orders are tried wherever a moment survives, and the relaxation keeps the starting symmetry unless such an order lowers it. All this is at 0 K, for perfectly ordered crystals, without zero-point energy, spin–orbit coupling, a Hubbard U or long-range dispersion forces.", "caveats": ["Spin–orbit coupling, which is left out, may narrow this gap. In our tests on 257 tellurides, pooled over methods from PBE and r²SCAN to hybrids and G₀W₀, it took 0.2 eV off the gap in the median, and up to 0.6."]}, "structure": {"origin_choice": 2, "cell": {"a": 4.36, "c": 9.272}, "sites": [["Ba", "2c", 0.25, 0.25, 0.3414], ["Cu", "2a", 0.75, 0.25, 0], ["Te", "2c", 0.25, 0.25, 0.8391], ["F", "2b", 0.75, 0.25, 0.5]], "relaxed_in": "PBEsol", "starting_structure": "a calculated one from the Materials Project", "before_relaxation": {"space_group": "P4/nmm", "origin_choice": 2, "cell": {"a": 4.449, "c": 9.527}, "sites": [["Ba", "2c", 0.25, 0.25, 0.3412], ["Cu", "2a", 0.75, 0.25, 0], ["Te", "2c", 0.25, 0.25, 0.8409], ["F", "2b", 0.75, 0.25, 0.5]]}}, "values": {"volume_Å3_per_atom": 22.03, "density_g_per_cm3": 6.55, "formation_energy_eV_per_atom": -1.94, "band_gap_eV": 0.85, "least_direct_gap_eV": 0.85, "magnetic_order": "none"}, "notes_on_the_results": {"notes": ["Relaxed BaCuTeF: space group P4/nmm, 8 atoms in the primitive cell, 22.03 Å³ per atom, 6.55 g/cm³", "Neighbours: Ba has 4 F at 2.63 Å and 4 Te at 3.51 Å [BaF₄Te₄ square antiprism]. Cu has 4 Te at 2.64 Å and 4 Cu at 3.08 Å [CuTe₄ tetrahedron]. Te has 4 Cu at 2.64 Å and 4 Ba at 3.51 Å. F has 4 Ba at 2.63 Å. The shortest Ba–Cu distance is 3.84 Å.", "Formation energy: −1.940 eV per atom, from bcc Ba (space group Im-3m), fcc Cu (space group Fm-3m), trigonal Te (space group P3_121) and F₂ molecules.", "Magnetism: no moments survive from a start with parallel spins.", "Band gap (PBEsol): 0.85 eV, direct, at Γ. Spin–orbit coupling, which is left out, may narrow this gap. In our tests on 257 tellurides, pooled over methods from PBE and r²SCAN to hybrids and G₀W₀, it took 0.2 eV off the gap in the median, and up to 0.6."]}, "run_times": {"this_calculation": ["PBEsol single point, 3 runs (8 atoms): from 6 s (216 k-points) to 8 s (256 k-points) on 4 vCPUs (AMD EPYC), summing to 21 s.", "PBEsol relaxation (8 atoms, 100 k-points, 6 steps): 12 s on 4 vCPUs (AMD EPYC).", "PBEsol single point with band energies, 4 runs (8 atoms, 128 k-points): from 5 s (bands at 4 k-points) to 9 s (bands at 72 k-points) on 4 vCPUs (AMD EPYC), summing to 25 s.", "Together these used 3.9 vCPU-minutes."]}}